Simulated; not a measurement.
{"formula": "Ag4Au4In", "space_group": "I4/mmm", "property": "relaxed structure and formation energy", "method": {"name": "r²SCAN", "program": "dft", "known_error": "On alloys and other crystals with few anions or none in our tests, it missed measured formation enthalpies by 0.05 eV per atom and volumes by 1.5% on average. Its competing phases and elements may have used any of our builds. Put on one zero, their energies agreed within 0.13 meV per atom in nine of ten, but about one magnetic run in fifty ended in another state."}, "notes": ["A learned potential took the relaxation's first steps, and DFT finished it. No distortion of lower symmetry was looked for, except any that an order of spins or orbitals brings, so the crystal may be unstable against one.", "The values with spin–orbit coupling rest on a further run, with no atom moved. All the others leave it out.", "The hull is built from a list of measured and predicted phases of these elements, in the same method. Most of those were relaxed by a learned potential and then loosely by DFT, which in a few left the potential's cell as it was.", "In our tests the cohesive energies of 22 transition metals missed by 0.4 eV per atom on average, and a compound carries its elements' errors in proportion.", "The states at the Fermi level are averaged over about 0.1 eV.", "The formation energy is relative to fcc Ag, fcc Au and tetragonal In."], "structure": {"cell": {"a": 8.701, "c": 4.233}, "sites": [["Ag", "8h", 0.3323, 0.3323, 0], ["Au", "8i", 0.3321, 0, 0], ["In", "2a", 0, 0, 0]], "relaxed_in": "r²SCAN", "before_relaxation": {"source": "a calculated one from the Alexandria database", "space_group": "I4/mmm", "cell": {"a": 8.774, "c": 4.294}, "sites": [["Ag", "8h", 0.3321, 0.3321, 0], ["Au", "8i", 0.3329, 0, 0], ["In", "2a", 0, 0, 0]]}}, "values": {"formation_energy_eV_per_atom": -0.092, "energy_above_hull_meV_per_atom": 28, "cohesive_energy_eV_per_atom": 3.15, "band_gap_eV": 0.0, "states_at_fermi_level_per_eV_per_atom": 0.25, "unenhanced_sommerfeld_coefficient_mJ_per_K2_per_mol_of_atoms": 0.6, "density_g_per_cm3": 13.82, "volume_Å3_per_atom": 17.81, "magnetic_order": "none", "formation_energy_with_spin_orbit_eV_per_atom": -0.09, "band_gap_with_spin_orbit_eV": 0.0, "states_at_fermi_level_with_spin_orbit_per_eV_per_atom": 0.27, "dimensions_of_bonding": 3, "is_polar": false, "nearest_neighbours_Å": {"Ag–Au": 2.89, "Au–In": 2.89}, "neighbours": {"Ag": "6 Au (2 at 2.89 and 4 at 2.94 Å), 4 Ag (2 at 2.92 and 2 at 2.93 Å) and 2 In at 2.96 Å [cuboctahedron]", "Au": "1 In at 2.89 Å, 6 Ag (2 at 2.89 and 4 at 2.94 Å) and 5 Au (1 at 2.92 and 4 at 2.96 Å) [cuboctahedron]", "In": "4 Au at 2.89 Å and 8 Ag at 2.96 Å [cuboctahedron]"}, "lowest_mixture_of_other_formulas": [{"formula": "Ag4Au3", "space_group": "Immm", "share_of_atoms": 0.778, "formation_energy_eV_per_atom": -0.074, "structure_is_from": "Alexandria"}, {"formula": "AuIn", "space_group": "Cmcm", "share_of_atoms": 0.222, "formation_energy_eV_per_atom": -0.28, "structure_is_from": "our own calculations"}], "energy_above_that_mixture_meV_per_atom": 28}, "notes_on_the_results": {"notes": ["Another structure of this formula, one from Alexandria in space group I4/mmm too but with its atoms arranged differently, lies 7 meV per atom below the crystal. That structure has a formation energy of −0.099 eV per atom and 17.8 Å³ per atom, and is listed with 9 atoms in its primitive cell. On its own mesh of k-points, that structure's gap is zero in r²SCAN.", "No lower state came from starting with parallel spins."]}, "run_times": {"relaxation_and_ground_state": ["The learned potential PET-MAD, first guess at the structure, which DFT may not use (9 atoms): 13 s on 4 vCPUs (Intel Xeon).", "r²SCAN single point, 5 runs (9 atoms): from 9 s (192 k-points, light settings) to 20 s (648 k-points) on 4 vCPUs (AMD EPYC), summing to 65 s.", "r²SCAN relaxation, 2 runs (9 atoms, 6 steps): 7 s (320 k-points) and 12 s (648 k-points) on 16 vCPUs (AMD EPYC).", "r²SCAN single point with band energies (9 atoms, 320 k-points, bands at 145 k-points): 12 s on 16 vCPUs (AMD EPYC).", "r²SCAN single point with density of states (9 atoms, 192 k-points, 1,536-point k-mesh for the density of states): 26 s on 4 vCPUs (AMD EPYC).", "r²SCAN+SOC single point with density of states (9 atoms, 192 k-points, 1,536-point k-mesh for the density of states): 32 s on 16 vCPUs (AMD EPYC).", "Together these used 24 vCPU-minutes."]}}